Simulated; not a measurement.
{"formula": "Ni6Zn5Si", "space_group": "Immm", "property": "plasma frequency and Fermi velocity", "method": {"name": "r²SCAN", "program": "The DFT code and BoltzTraP2 26.3.1", "known_error": "In our tests on 28 metals, its plasma frequencies missed the measured ones by 13% in the median and were mostly too high, most of all in the magnets Fe and FeSn, at 1.7 and 2.6 times the measured."}, "notes": ["BoltzTraP2 interpolated the bands from 1840 irreducible k-points. The sums over the Fermi surface are at 300 K, without spin–orbit coupling. The plasma frequency is Drude's, unscreened. All electrons are taken to have one mean free path λ, which isn't calculated. Correlations that make electrons heavier are left out."], "structure": {"cell": {"a": 3.785, "b": 6.46, "c": 11.237}, "sites": [["Ni", "4g", 0, 0.2799, 0], ["Ni", "8l", 0, 0.2354, 0.3389], ["Zn", "2b", 0, 0.5, 0.5], ["Zn", "4i", 0, 0, 0.1588], ["Zn", "4j", 0.5, 0, 0.3197], ["Si", "2c", 0.5, 0.5, 0]], "relaxed_in": "r²SCAN", "starting_structure": "a calculated one from the Alexandria database"}, "values": {"plasma_frequency_eV": 5.33, "rms_fermi_velocity_1e5_m_per_s": 5.82, "resistivity_times_mean_free_path_1e-16_ohm_m2": 11.3, "lowest_plasma_frequency_eV": 4.43, "highest_plasma_frequency_eV": 6.37, "resistivity_times_mean_free_path_along_best_axis_1e-16_ohm_m2": 8.1, "resistivity_times_mean_free_path_along_worst_axis_1e-16_ohm_m2": 15.8}, "ground_state": {"method": "r²SCAN", "program": "dft", "energy_above_hull_meV_per_atom": 0, "magnetic_order": "none"}, "notes_on_the_results": {"notes": ["The plasma frequency is 6.37 eV along b, 4.99 along a and 4.43 along c, with a root mean square of 5.33. On their own k-mesh, these sums have 0.37 states per eV and atom at the Fermi level.", "The resistivity times λ is 8.10 × 10⁻¹⁶ Ω m² along b, 12.6 along a and 15.8 along c, with a harmonic mean of 11.3."]}, "run_times": {"this_property": ["r²SCAN single point with band energies, 8 runs (12 atoms, 324 k-points): from 11 s (bands at 98 k-points) to 27 s (bands at 920 k-points) on 16 vCPUs (AMD EPYC), summing to 2.7 min.", "BoltzTraP2, band interpolation and Boltzmann transport, 4 runs (12 atoms, 7 bands): from 8 s (98 irreducible k-points) to 21 s (1,840 irreducible k-points) on 4 vCPUs (AMD EPYC), summing to 48 s.", "Together these used 46 vCPU-minutes."]}}